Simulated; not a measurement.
{"material": "amorphous Al₃₅Y₂₃B₂₁Si₂₁ oxide", "family": "silicate glasses and oxynitrides", "design": {"base": "Al", "second": "Y", "second_percent": 23, "third": "B", "third_percent": 21, "fourth": "Si", "fourth_percent": 21, "nitrogen": 0}, "nominal_atomic_percent": {"Al": 13.44, "B": 8.06, "O": 61.61, "Si": 8.06, "Y": 8.83}, "method": "The learned potential PET-MAD-S 1.6 cooled 6 melts of about 99 atoms (starting temperature 4100 to 4500 K) at 110 to 120 K/ps, with its pressure corrected to DFT's, to 45% of their starting temperature, and then to 300 K in a few ps. r²SCAN+rVV10 then relaxed each glass's atoms and volume at 0 K. Springs kept the hot anions from pairing. So fast a quench leaves more disorder than a real glass has, and the composition may really crystallise or unmix. VASP then calculated the cells in r²SCAN+rVV10 at one k-point, without spin. A cell counts as relaxed if no force is over 0.15 eV/Å. A learned potential proposes how the ions follow a strain or a field, and directions in which it slides are pinned. That can leave one cell's modulus a fifth too high. The moduli are Voigt's averages, an upper bound. Neighbours are counted within 1.32 times the cation's usual distance to its three nearest anions, and their means are over the cations. The mean bond length averages each kind of bond's median. The formation energy is from the elements' crystals and molecules, whose runs had their own cutoff and k-meshes, with no correction. The electrons' responses are plain r²SCAN's. The spectrum is of independent electrons on a finer mesh, with the empty bands raised by HSE06's shift. Tauc's line is fitted where α is 30,000 to 200,000 per cm, and no gap is given where it ends well below the cells' lowest transitions. The index is at 633 nm, from ε∞ in a finite field, with that spectrum's dispersion.", "check_against_measurements": {"summary": "Against measurements on dense films and bulk glasses of oxides and oxynitrides, this method's mean error, and its root-mean-square error in a change, were: density 1% low and 5% (45 cases); Young's modulus 18% low and 21% (29 cases); index 1% high and 3% (34 cases); dielectric constant κ 3% low and 37% (76 cases); Tauc gap 13% low and 23% (31 cases, and 1 with no value). Over amorphous materials of all sorts, they were 1% high and 2% for 50 bond lengths, and 1% high and 13% for 53 coordination numbers. No formation energy or thermal conductivity was compared.", "properties": {"density": {"bar": "met", "least_change_taken_as_resolved": "12%"}, "Young's modulus": {"bar": "missed, with an error in a change of 21% (23% among films), against a bar of 11% and 64% for predicting no change", "least_change_taken_as_resolved": "26%"}, "refractive index": {"bar": "missed, with an error in a change of 4.1% among films, against a bar of 3.5% and 19% for predicting no change", "least_change_taken_as_resolved": "7%"}, "dielectric constant κ": {"bar": "missed, with an error in a change of 37% (45% among films), against a bar of 15% and 90% for predicting no change", "least_change_taken_as_resolved": "45%"}, "Tauc gap": {"bar": "missed, with an error in a change of 23%, against a bar of 9% and 39% for predicting no change", "least_change_taken_as_resolved": "26%"}, "mean bond length": {"bar": "missed, with an error in a change of 2.7% among films, against a bar of 2% and 22% for predicting no change", "least_change_taken_as_resolved": "4%"}, "mean coordination number": {"bar": "missed, with an error in a change of 13% (15% among films), against a bar of 10% and 69% for predicting no change", "least_change_taken_as_resolved": "17%"}}}, "density_g_per_cm3": {"mean": 3.37, "standard_error": 0.039, "cells": 6}, "youngs_modulus_gpa": {"mean": 105.257, "standard_error": 3.346, "cells": 6}, "refractive_index": {"mean": 1.689, "standard_error": 0.011, "cells": 4}, "static_dielectric_constant": {"mean": 8.539, "standard_error": 0.405, "cells": 4}, "tauc_gap_ev": {"mean": 6.416, "standard_error": 0.088, "cells": 4}, "mean_coordination": {"mean": 4.658, "standard_error": 0.028, "cells": 6}, "mean_bond_length_angstrom": {"mean": 1.894, "standard_error": 0.003, "cells": 6}, "formation_energy_ev_per_atom": {"mean": -3.188, "standard_error": 0.002, "cells": 6}, "reuss_lower_bound_on_youngs_modulus_gpa": 96.464, "neighbours": {"Al": {"O": {"number": 4.412, "median_distance_angstrom": 1.791}}, "B": {"O": {"number": 3.188, "median_distance_angstrom": 1.391}}, "O": {"Al": {"number": 0.964, "median_distance_angstrom": 1.791}, "B": {"number": 0.418, "median_distance_angstrom": 1.391}, "Si": {"number": 0.53, "median_distance_angstrom": 1.631}, "Y": {"number": 0.989, "median_distance_angstrom": 2.349}}, "Si": {"O": {"number": 4.042, "median_distance_angstrom": 1.631}}, "Y": {"O": {"number": 6.962, "median_distance_angstrom": 2.349}}}, "spectrum": {"note": "Near and below the gap it includes the defect states that so fast a quench leaves.", "photon_energy_ev": [5.4, 5.9, 6.4, 6.9, 7.4, 7.9, 8.4, 8.9, 9.4], "epsilon_2": [0.0, 0.005, 0.028, 0.14, 0.409, 0.887, 1.515, 1.889, 2.358]}, "notes_on_the_results": {"remarks": ["HSE06's highest filled and lowest empty levels at Γ, which may be a defect's, lie 5.52, 5.86, 5.84, 6.03 eV apart in the cells. It puts the six levels on each side of the gap 1.20 eV further apart, on average, than r²SCAN does.", "Tauc's line is fitted to the cells' mean r²SCAN spectrum of independent electrons, raised by that much, where α is 30,000 to 200,000 cm⁻¹. α first reaches 10,000 cm⁻¹ at 6.60 eV and 100,000 cm⁻¹ at 7.55 eV.", "The cells' own indices are 1.714, 1.678, 1.698, 1.664, and those cells' mean density is 3.382 g/cm³."]}, "run_times": ["melt and quench on the learned potential PET-MAD-S 1.6 (with VASP's single points, to correct its pressure), 6 runs (99 atoms): 4,478 to 8,270 s each on 4 vCPUs (AMD EPYC).", "r²SCAN+rVV10 relaxation in VASP, 6 runs (99 atoms): 296 to 944 s each on 16 vCPUs (AMD EPYC, Intel Xeon).", "r²SCAN response to a field in VASP, 4 runs (99 atoms): 849 to 1,207 s each on 16 vCPUs (AMD EPYC, Intel Xeon).", "r²SCAN+rVV10 force constants in VASP, 4 runs (99 atoms): 468 to 596 s each on 16 vCPUs (AMD EPYC, Intel Xeon).", "r²SCAN+rVV10 elastic constants in VASP, 6 runs (99 atoms): 414 to 1,186 s each on 16 vCPUs (AMD EPYC).", "HSE06 levels in VASP, 4 runs (99 atoms): 126 to 269 s each on 16 vCPUs (AMD EPYC, Intel Xeon).", "r²SCAN optical spectrum in VASP, 4 runs (99 atoms): 272 to 604 s each on 16 vCPUs (AMD EPYC, Intel Xeon)."]}